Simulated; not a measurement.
{"formula": "LiCuCl4", "space_group": "P2_1/c", "property": "effective masses", "method": {"name": "r²SCAN+rVV10 without spin–orbit coupling or phonons, as the bare bands' conductivity masses, averaged over each edge's carriers at 300 K", "program": "The DFT code and BoltzTraP2 26.3.1"}, "notes": ["The layers lie in the ab plane.", "A carrier's mass is the harmonic mean over directions.", "The distance to the next band is the least at one k-point, among the states within 0.1 eV of the edge.", "Coordinates of k are in the reciprocal axes of the conventional cell."], "caution": "Some of these results are doubtful; see the notes after them.", "values": {"electron_mass_mₑ": 1.6, "electron_masses_by_direction_mₑ": {"at 3° from c": 1.0, "at 3° from the normal to the bc plane": 1.3, "along b": 5.3}, "electron_mass_within_layers_mₑ": 2.0, "electron_density_of_states_mass_mₑ": 2.1, "effective_density_of_conduction_states_at_300_K_per_cm3": 7.8e+19, "conduction_bottom_at": "zone-boundary point k = (0.5, 0, 0)", "distance_to_the_next_conduction_band_eV": 0.31, "hole_mass_mₑ": 3.8, "hole_masses_by_direction_mₑ": {"at 29° from [101]": 2.2, "along b": 5.1, "at 12° from [10−1]": 8.1}, "hole_mass_within_layers_mₑ": 4.9, "hole_density_of_states_mass_mₑ": 11, "effective_density_of_valence_states_at_300_K_per_cm3": 9e+20, "valence_top_at": "near k = (0.36, 0, −0.53)", "distance_to_the_next_valence_band_eV": 0.0}, "structure": {"cell": {"a": 6.018, "b": 3.692, "c": 12.315, "beta": 117.05}, "sites": [["Li", "2a", 0, 0, 0], ["Cu", "2d", 0.5, 0, 0.5], ["Cl", "4e", 0.2114, 0.1442, 0.8693], ["Cl", "4e", 0.3083, 0.4991, 0.1131]], "relaxed_in": "r²SCAN+rVV10", "starting_structure": "a calculated one from the Alexandria database"}, "ground_state": {"method": "r²SCAN+rVV10", "program": "dft", "energy_above_hull_meV_per_atom": 43, "magnetic_order": "none"}, "notes_on_the_results": {"notes": ["The valence band comes within 0.02 eV of its top at a point near k = (0.26, 0.11, −0.54) too.", "HSE06 puts the valence top at Γ, so the holes' masses may differ from these.", "The gap of these bands, 0.73 eV, is well under HSE06's with spin–orbit coupling, 1.55, but HSE06 can overstate the gaps of such compounds, so either may be the nearer.", "The remaining notes are on the crystal's structure and ground state.", "At its size, the gap in r²SCAN+rVV10 is typically 20 to 40% too narrow, by our tests, and can be under half the real one."], "on_the_method": {"known_error": "We have no test on bands as narrow as its holes', whose masses depend strongly on the functional, and whose real carriers often hop as small polarons."}}, "run_times": {"this_property": ["r²SCAN+rVV10 single point with band energies, 6 runs (12 atoms, 100 k-points): from 4 s (bands at 65 k-points) to 24 s (bands at 320 k-points) on 16 vCPUs, summing to 93 s.", "r²SCAN+rVV10 single point with band energies (12 atoms, 100 k-points, bands at 2 k-points): 12 s on 4 vCPUs (Intel Xeon).", "BoltzTraP2, band interpolation and Boltzmann transport (12 atoms, 11 bands, 670 irreducible k-points): 30 s on 4 vCPUs (AMD EPYC).", "Together these used 28 vCPU-minutes."]}}